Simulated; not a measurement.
{"formula": "Sr3B2S6", "space_group": "C2/c", "property": "point defect", "of": {"defect": "Li on Sr's site", "site": ["Sr", "4e", 0, 0.0192, 0.25]}, "method": {"name": "r²SCAN supercell at one k-point, searched from several starting structures in PBEsol, corrected for its size, and set against HSE06's band edges", "program": "VASP 6.6.1, with our DFT code for the band edges and the permittivity, and pydefect 0.10.1 for the correction", "known_error": "Twenty-four acceptors' levels were 0.26 eV from measured ones on average, and mostly too deep, and localised holes were up to 0.8 eV too deep; formation energies were 0.5 eV off for Schottky and Frenkel pairs, nearly all in halides, and a like calculation of neutral oxygen vacancies was 0.8 eV off."}, "notes": ["Charges from +1 to −1 were calculated, in a supercell of 66 atoms whose images lie 10.2 Å apart. There, at one mean-value k-point, away from Γ, VASP relaxed eleven defect structures with PBEsol, and then, with r²SCAN, the best at each charge that the defect held. A relaxation stops, often at its first step in the second functional, once it is predicted to gain under 4 meV more in the first or 8 meV in the second, and that gain is counted. One that runs out of steps may have up to 50 meV left. The size correction (after Kumagai and Oba) uses a static permittivity of 8.8 to 9.2 by axis. Of two sites it is on the one that is lowest at a charge of −1, by 0.07 eV in PBEsol. Its other charges were started only there, and on another site its levels may differ.", "This Li has no valence electron left to give once the defect's charge is −1, so at +1 the further holes are on the host's atoms. Only the nearest neighbours are listed, so longer bonds may be left out. HSE06 often makes so wide a gap too narrow, by a few tenths of an eV or, in the widest, by over 2 eV, so levels may lie further from one edge or both than is given, and one just inside the true gap may be missed. The edges' error also passes into the formation energies of charged states, and of those with a shallow or localised carrier.", "The remaining notes are on the crystal's structure and ground state.", "The gap in r²SCAN is typically 20 to 30% too narrow, by our tests."], "caution": "Some of these results are doubtful; see the notes after them.", "structure": {"cell": {"a": 10.241, "b": 6.646, "c": 15.512, "beta": 102.3}, "sites": [["Sr", "4e", 0, 0.0192, 0.25], ["Sr", "8f", 0.1628, 0.4862, 0.5868], ["B", "8f", 0.1386, 0.3967, 0.8649], ["S", "8f", 0.0744, 0.2027, 0.9294], ["S", "8f", 0.111, 0.3416, 0.3923], ["S", "8f", 0.2218, 0.3069, 0.7801]], "relaxed_in": "r²SCAN", "starting_structure": "a measured one from the Crystallography Open Database"}, "values": {"host_band_gap_eV": 3.3, "stable_charges": [1, 0, -1], "transition_levels": [{"charges": "+1/0", "above_valence_band_eV": null, "below_conduction_band_eV": null}, {"charges": "0/-1", "above_valence_band_eV": 0.83, "below_conduction_band_eV": 2.47, "kind": "hole localised at the defect"}], "formation_energy_with_fermi_level_at_valence_band_top_eV": {"+1": 0.73, "0": 0.88, "-1": 1.71}, "formation_energy_with_fermi_level_in_mid_gap_eV": 0.06, "growth_for_these_energies": {"favours_the_defect": "most", "chemical_potentials_from_elements_at_0_K_eV": {"Li": -2.31, "Sr": -4.99}, "in_equilibrium_with": ["elemental S", "solid LiSrBS₃ from the Materials Project", "solid LiSrB₃S₆ from the Materials Project"]}, "unpaired_electrons": {"+1": 0, "0": 1, "-1": 0}, "capture_of_a_carrier": {"charge_before": 0, "captures": "electron", "zero_phonon_line_eV": 2.47, "relaxation_energy_eV": 0.73, "mean_phonon_energy_meV": 40, "huang_rhys_factor": 18.2, "classical_barrier_to_nonradiative_capture_eV": 1.04, "emission_peak_if_radiative_eV": 1.74, "emission_width_at_300_K_eV": 0.5}}, "ground_state": {"method": "r²SCAN", "program": "our DFT code", "energy_above_hull_meV_per_atom": 0, "magnetic_order": "none"}, "notes_on_the_results": {"notes": ["Aligned by the mean electrostatic potential, HSE06's valence-band top lies 0.43 eV below r²SCAN's, and its conduction-band bottom 0.20 eV above r²SCAN's, whose gap is 2.67 eV with the supercell's settings. Unless it is said below, a deep level stays put while those edges move, so its depth changes by that edge's shift.", "The level (+1/0) isn't settled, since if the localised hole comes out too deep, it comes out too near the valence band. The crossing (+1/−1) doesn't depend on that, and lies 0.49 eV above the valence-band top. At the level (0/−1) the hole is localised on a pair of S that were 3.50 Å apart. Its energy is taken from the orbital that it empties, in the distorted cell with that orbital filled, since r²SCAN would spread it out, and moves with the valence-band top from r²SCAN to HSE06.", "At a charge of −1, it has 3 S at 2.49 to 2.52 Å and 2 B at 3.27 to 3.41 Å, where Sr had 8 S at 3.10 to 3.20 Å and 2 B at 3.43 Å (of which 5 S are now 3.33 to 4.42 Å away), and lies 1.2 Å off the site. At a charge of +1, it has 4 S at 2.57 to 2.96 Å and 2 B at 2.90 to 3.61 Å, where Sr had 8 S at 3.10 to 3.20 Å and 2 B at 3.43 Å (of which 4 S are now 3.37 to 3.91 Å away), and lies 0.6 Å off the site, and one S atom has moved 1.5 Å away from the defect's site, and two S have formed a bond of 2.14 Å. At a charge of 0 the defect has the localised hole. It is shared by two S, which close from 3.50 to 3.15 Å and hold 48% and 24% of its orbital.", "At a charge of 0 the defect can capture an electron from the conduction-band bottom, which frees 2.47 eV. The atoms then move, by 3.9 amu^½ Å in mass-weighted distance, and give 0.73 eV to phonons, so the emission peaks at 1.74 eV. Of that relaxation, 0.21 eV is the correction for the cell's size, mostly for the ions' polarisation beyond it. The motion and its forces are only those within the cell. By the forces that set off that motion, the phonons' mean energy is 40 meV, and so the Huang–Rhys factor is 18. That makes the band 0.40 eV wide at half its height in the cold, and 0.50 eV at 300 K. The two states' parabolas cross 1.0 eV up, which is the classical barrier to capture without light. Any error in HSE06's gap passes into these energies. Stiff modes rule the phonons' mean energy, so the Huang–Rhys factor is a lower bound. The electron is taken from its band's edge, though by this method it first traps itself in this crystal, by perhaps 0.20 eV, which would lower the zero-phonon line by as much. In our tests in GaN, this method's emission peaks were 0.15 to 0.9 eV too low.", "By this method a hole also traps itself in the perfect crystal, by 0.27 eV, so no more than the rest of its depth binds it to the defect.", "These numbers aren't settled, and are only for information. Counted from the valence-band top, the runs put the level (+1/0) at 0.15 eV.", "With the Fermi level less than 1.59 eV below the conduction-band bottom its energy is below zero, so it would form until it had pushed the Fermi level back."]}, "run_times": {"this_property": ["Our DFT code, r²SCAN single point (22 atoms, 24 k-points): 12 s on 4 vCPUs (AMD EPYC).", "Our DFT code, HSE06 single point with band energies (22 atoms, 30 k-points, bands at 4 k-points): 2.3 min on 32 vCPUs (AMD EPYC).", "Our DFT code, r²SCAN single point with band energies (22 atoms, 36 k-points, bands at 4 k-points): 18 s on 4 vCPUs (AMD EPYC).", "Our DFT code, r²SCAN DFPT Γ-point phonons, permittivity and Born charges with their ground state (22 atoms, 32 k-points, further k-points of its own for the field's response): 81 s on 16 vCPUs (AMD EPYC).", "pydefect, finite-size charge corrections, 23 runs: 2 to 5 s each on 4 vCPUs (AMD EPYC), summing to 68 s.", "Its runs, timed or not, include those on the perfect crystal, and any on an element, but not those behind its hull of competing phases."]}}